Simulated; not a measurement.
{"formula": "Pa2ZnAl3", "space_group": "P6_3/mmc", "property": "orbital make-up of the electronic states", "method": {"name": "r²SCAN, with Löwdin's projections of the states", "program": "our DFT code", "known_error": "In our tests on 61 crystals, our DFT code and VASP agreed within 0.05 eV on a centre and 1 point on a share nine times in ten, but another choice of orbitals often changes a share by 10 to 60% of itself, and typically moves a centre by 0.1 eV, or by 0.3 for an early metal's d and 0.7 for a metal's p."}, "notes": ["Our DFT code projects the states on free atoms' orbitals, made orthogonal by Löwdin's method, and our own script averages over energy, so counts and shares are approximate.", "A shell's centre is the mean energy of the middle 80% of its filled states, over all its element's atoms, and its marks are the means around their 10% and 90% points. Its count includes its share of the bonds, so a formally empty shell has one too.", "In our tests against measurement (in arXiv:1505.05245 and arXiv:2007.11150), r²SCAN put the d states of Zn and Cd 1.6 to 3.2 eV too high.", "Energies are from the Fermi level, and states are counted down to −12 eV, or −17 for Pa 6d, Zn 3d and Al 3p. A shell may have gaps between its marks, so its centre is a mean and needn't be a level. Weight in a distant band can pull a mark far out, and the centre too.", "In reality the 5f states of Pa are much changed by spin–orbit coupling and by correlation, which are left out, so their figures are only a rough guide.", "Densities of states are of both spins, and are converged to about 5%, except beside narrow peaks and in dips. Those at the Fermi level are averaged over about 0.1 eV, so beside a steep edge they take in its tail.", "The rest of the states lies in shells that aren't named, such as most elements' outer s, or in no orbital, as between the atoms. Most metals' empty p shells aren't projected on, so their neighbours' counts and shares take in part of that weight.", "The d shell of Pa is wide enough to take in part of the neighbours' states, so its weight in the filled states and at the Fermi level can be too high.", "The remaining notes are on the crystal's structure and ground state.", "Few compounds of Pa have been made, so a missing competing phase is likelier than usual.", "A partly filled 5f shell has several states in r²SCAN, and a calculation can end in one that is up to 0.1 eV per atom above the lowest, with another gap and another ranking of the magnetic orders. In our tests, r²SCAN's volumes for metals with moments on uranium, plutonium or americium ran from 6% too small to 15% too large.", "The ground state's moments on protactinium are the spins alone, without the orbital moments that spin–orbit coupling brings. The real moments on protactinium, and their order, may be quite different, and in many such metals they vanish.", "DFT can miss strong correlation in the 5f bands of protactinium, so the real states at the Fermi level may be quite different."], "caution": "The crystal's structure or ground state is in some doubt; see the notes after the results.", "structure": {"cell": {"a": 5.605, "c": 8.518}, "sites": [["Pa", "4f", "1/3", "2/3", 0.0893], ["Zn", "2a", 0, 0, 0], ["Al", "6h", 0.828, 0.656, 0.25]], "relaxed_in": "r²SCAN", "starting_structure": "a calculated one from the Open Quantum Materials Database"}, "values": {"filled_shells": {"Pa 6d": {"electrons_per_atom": 3.3, "centre_eV": -2.55, "lower_mark_eV": -6.1, "upper_mark_eV": -0.5}, "Pa 5f": {"electrons_per_atom": 1.7, "centre_eV": -0.83, "lower_mark_eV": -2.8, "upper_mark_eV": -0.1}, "Zn 3d": {"electrons_per_atom": 9.9, "centre_eV": -7.59, "lower_mark_eV": -7.8, "upper_mark_eV": -7.4}, "Al 3p": {"electrons_per_atom": 2.0, "centre_eV": -3.15, "lower_mark_eV": -7.0, "upper_mark_eV": -0.9}}, "states_at_the_fermi_level_per_eV_per_atom": 0.82, "mean_states_per_eV_per_atom_in_ranges_from_the_fermi_level": {"−1.5 to 0 eV": 0.71, "−0.3 to 0 eV": 0.95, "0 to 0.3 eV": 1.06, "0 to 1.5 eV": 1.72}, "shares_at_the_fermi_level_percent": {"Pa 5f": 59, "Pa 6d": 21, "Al 3p": 11, "the rest": 8}, "states_at_the_fermi_level_per_eV_per_atom_of_its_element": {"Pa 6d": 0.53, "Pa 5f": 1.46, "Zn 3d": 0.019, "Al 3p": 0.18}}, "ground_state": {"method": "r²SCAN", "program": "our DFT code", "energy_above_hull_meV_per_atom": 0, "magnetic_order": "ferromagnetic", "kind_of_order_is_decided_in_this_method": false}, "notes_on_the_results": {"notes": ["Within 1.5 eV of the Fermi level the density of states, per eV and atom and averaged over about 0.1 eV, is highest (2.35) at +1.40 eV. Within 1.5 eV of the Fermi level it is lowest (0.50) at −0.95 eV.", "The remaining notes are on the crystal's structure and ground state.", "The magnetic order is undecided, since the lowest states are too close to rank with confidence. DFT often gives a metal weak moments that the real one lacks, so this one's may not be real."]}, "run_times": {"this_property": ["Our DFT code, r²SCAN single point with density of states, 2 runs (12 atoms, 1,568-point k-mesh for the density of states, spin-polarised): 37 s (256 k-points) and 73 s (847 k-points) on 16 vCPUs (Intel Xeon)."]}}